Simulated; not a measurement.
{"formula": "InVO4", "space_group": "P2/c", "property": "point defect", "of": {"defect": "N on O's site", "site": ["O", "4g", 0.2515, 0.1235, 0.611]}, "method": {"name": "r²SCAN supercell at one k-point, searched from several starting structures in PBEsol, corrected for its size, and set against HSE06's band edges", "program": "VASP 6.6.1, with our DFT code for the band edges and the permittivity, and pydefect 0.10.1 for the correction", "known_error": "Twenty-four acceptors' levels were 0.26 eV from measured ones on average, and mostly too deep; formation energies were 0.5 eV off for Schottky and Frenkel pairs, nearly all in halides, and a like calculation of neutral oxygen vacancies was 0.8 eV off."}, "notes": ["The remaining notes are on the crystal's structure and ground state.", "A real form can lie above another if it is made at high pressure or temperature. DFT can also misrank two forms, as r²SCAN puts rutile above anatase, and hcp Co above bcc.", "The gap in r²SCAN is typically 20 to 30% too narrow, by our tests."], "caution": "Some of these results are doubtful; see the notes after them.", "structure": {"cell": {"a": 4.737, "b": 5.632, "c": 4.942, "beta": 92.15}, "sites": [["In", "2e", 0, 0.2005, 0.25], ["V", "2f", 0.5, 0.6809, 0.25], ["O", "4g", 0.2515, 0.1235, 0.611], ["O", "4g", 0.2897, 0.4032, 0.0441]], "relaxed_in": "r²SCAN", "starting_structure": "a calculated one from the Materials Project"}, "values": {"host_band_gap_eV": 3.04, "stable_charges": [3, 2, 1, -1], "transition_levels": [{"charges": "+3/+2", "above_valence_band_eV": 0.61, "below_conduction_band_eV": 2.42}, {"charges": "+2/+1", "above_valence_band_eV": 1.64, "below_conduction_band_eV": 1.39}, {"charges": "+1/-1", "above_valence_band_eV": 1.7, "below_conduction_band_eV": 1.34}], "formation_energy_with_fermi_level_at_valence_band_top_eV": {"+3": -0.3, "+2": 0.32, "+1": 1.96, "0": 3.9, "-1": 5.35}, "formation_energy_with_fermi_level_in_mid_gap_eV": 3.35, "growth_for_these_energies": {"favours_the_defect": "most", "chemical_potentials_from_elements_at_0_K_eV": {"N": -1.03, "O": -1.77}, "in_equilibrium_with": ["the phases into which the crystal would decompose, in its place", "N₂ gas at 1000 K and 1 bar", "solid In₂O₃ from the Materials Project", "solid InV₃O₉ from Alexandria", "solid V₆O₁₃ from the Materials Project"]}, "unpaired_electrons": {"+3": 0, "+2": 1, "+1": 0, "-1": 0}, "capture_of_a_carrier": {"charge_before": 0, "captures": "electron", "zero_phonon_line_eV": 1.59, "relaxation_energy_eV": 0.95, "mean_phonon_energy_meV": 62, "huang_rhys_factor": 15.4, "classical_barrier_to_nonradiative_capture_eV": 0.11, "emission_peak_if_radiative_eV": 0.64, "emission_width_at_300_K_eV": 0.62}}, "ground_state": {"method": "r²SCAN", "program": "our DFT code", "energy_above_hull_meV_per_atom": 57, "magnetic_order": "none"}, "notes_on_the_results": {"notes": ["Charges from +3 to −1 were calculated, in a supercell of 96 atoms whose images lie 11.0 Å apart. There, at one mean-value k-point, away from Γ, VASP relaxed 18 defect structures with PBEsol, and then, with r²SCAN, the best at each charge that the defect held. A relaxation stops, often at its first step in the second functional, once it is predicted to gain under 4 meV more in the first or 8 meV in the second, and that gain is counted. One that runs out of steps may have up to 50 meV left. The size correction (after Kumagai and Oba) uses a static permittivity of 19 to 47 by axis. Of two sites it is on the one that is lowest at a charge of −1, by 0.11 eV in PBEsol. Its other charges were started only there, and on another site its levels may differ.", "Aligned by the mean electrostatic potential, HSE06's valence-band top lies 0.66 eV below r²SCAN's, and its conduction-band bottom 0.43 eV above r²SCAN's, whose gap is 1.94 eV with the supercell's settings. Unless it is said below, a deep level stays put while those edges move, so its depth changes by that edge's shift.", "The level (+1/−1) takes more than one electron at once (negative U), and there the charge 0 lies 0.25 eV higher.", "At a charge of −1, it has 1 V at 1.69 Å, where O had 1 V at 1.73 Å. At a charge of +1, it has 1 O at 1.42 Å and 1 V at 1.85 Å, where O had 1 V at 1.73 Å, and lies 0.4 Å off the site, and one O atom has moved 1.0 Å towards the defect's site. At a charge of +2, with one unpaired electron and 75% of the atoms' spin on one N and one O, it has 1 O at 1.33 Å and 1 V at 1.93 Å, where O had 1 V at 1.73 Å, and lies 0.5 Å off the site, and one O atom has moved 0.9 Å towards the defect's site. At a charge of +3, it has 2 O at 1.40 Å, where O had 1 V at 1.73 Å (of which 1 V is now 2.00 Å away), and lies 1.0 Å off the site, and one O atom has moved 1.5 Å towards the defect's site.", "These energies put the crystal 12 meV per atom above its competing phases of other formulas, which is within the functional's error, so it is taken as level with them, which narrows the chemical potentials' range or fixes them.", "At a charge of 0 the defect can capture an electron from the conduction-band bottom, which frees 1.59 eV. The atoms then move, by 1.9 amu^½ Å in mass-weighted distance, and give 0.95 eV to phonons, so the emission peaks at 0.64 eV. Of that relaxation, 0.23 eV is the correction for the cell's size, mostly for the ions' polarisation beyond it. The motion and its forces are only those within the cell. By the forces that set off that motion, the phonons' mean energy is 62 meV, and so the Huang–Rhys factor is 15. That makes the band 0.57 eV wide at half its height in the cold, and 0.62 eV at 300 K. The two states' parabolas cross 0.11 eV up, which is the classical barrier to capture without light. Any error in HSE06's gap passes into these energies. This capture is at the level (0/−1), 1.45 eV above the valence-band top and 1.59 eV below the conduction-band bottom. That isn't among the levels above, since the state at a charge of 0 misses being stable by 0.25 eV where it comes nearest. In that state, with one unpaired electron and 64% of the atoms' spin on one N, it has 1 V at 1.85 Å and 1 In at 2.17 Å, where O had 1 V at 1.73 Å and 1 In at 2.15 Å. Stiff modes rule the phonons' mean energy, so the Huang–Rhys factor is a lower bound. In our tests in GaN, this method's emission peaks were 0.15 to 0.9 eV too low.", "N₂ and O₂ are taken as no richer than at 1000 K and 1 bar, and all else is at 0 K. With the Fermi level less than 0.10 eV above the valence-band top its energy is below zero, so it would form until it had pushed the Fermi level back.", "The level (+3/+2) lies inside r²SCAN's own valence band, and would leave the gap if it moved with that edge to HSE06's. Only the nearest neighbours are listed, so longer bonds may be left out. In such a compound of V, HSE06's gap may be too wide as well as too narrow, and the levels' depths err with it. The edges' error also passes into the formation energies of charged states, and of those with a shallow or localised carrier.", "The remaining notes are on the crystal's structure and ground state.", "The crystal lies 57 meV per atom above another structure of this formula, a measured one (COD 2106117) in space group Cmcm."]}, "run_times": {"this_property": ["Our DFT code, r²SCAN single point (12 atoms, 72 k-points): 10 s on 4 vCPUs (AMD EPYC).", "Our DFT code, HSE06 single point with band energies (12 atoms, 72 k-points, bands at 2 k-points): 41 s on 16 vCPUs (AMD EPYC).", "Our DFT code, r²SCAN single point with band energies (12 atoms, 160 k-points, bands at 4 k-points): 9 s on 4 vCPUs (AMD EPYC).", "Our DFT code, r²SCAN DFPT Γ-point phonons, permittivity and Born charges with their ground state (12 atoms, 108 k-points, further k-points of its own for the field's response): 29 s on 16 vCPUs (AMD EPYC).", "pydefect, finite-size charge corrections, 21 runs: 1 to 4 s each on 4 vCPUs, summing to 43 s.", "Its runs, timed or not, include those on the perfect crystal, and any on an element, but not those behind its hull of competing phases."]}}